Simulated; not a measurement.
{"formula": "Ba3V2O7", "space_group": "I4/mmm", "property": "band gap and magnetic moments under pressure", "method": {"name": "r²SCAN+U (U = 1 eV on V), from cells of slightly less and more volume with the shape and atoms relaxed, at 0 K", "program": "dft", "known_error": "In our tests of r²SCAN on nine mostly stiff crystals without moments, the gap's dE/d ln V was on average 1.0 eV from the measured one and its dE/dP 7 meV per GPa, though a soft crystal's error per GPa can be many times that, and those tests say nothing of a magnet's slopes."}, "notes": ["The remaining notes are on the crystal's structure and ground state.", "r²SCAN+U can choose the wrong magnetic order, or give one to a crystal that really has none.", "A U can give moments to a compound with one d electron that really has none, as it does the metal SrVO₃, and VO₂, whose ions really pair."], "caution": "The crystal's structure or ground state is in some doubt; see the notes after the results.", "structure": {"cell": {"a": 4.03, "c": 20.74}, "sites": [["Ba", "2a", 0, 0, 0], ["Ba", "4e", 0, 0, 0.1796], ["V", "4e", 0, 0, 0.4054], ["O", "2b", 0, 0, 0.5], ["O", "4e", 0, 0, 0.3169], ["O", "8g", 0, 0.5, 0.0938]], "relaxed_in": "r²SCAN+U (U = 1 eV on V)", "starting_structure": "a calculated one from the Open Quantum Materials Database"}, "values": {"gap_slope_with_pressure_meV_per_GPa": -26.0, "gap_slope_with_log_volume_eV": 3.01, "least_direct_gap_slope_with_log_volume_eV": 2.5, "log_moment_slope_with_log_volume": 0.52, "hydrostatic_bulk_modulus_GPa": 116}, "ground_state": {"method": "r²SCAN+U", "program": "dft", "energy_above_hull_meV_per_atom": 52, "band_gap_eV": 0.72, "magnetic_order": "antiferromagnetic"}, "notes_on_the_results": {"notes": ["With 2% less and more volume (steps of 0.02 in ln V), and the shape and atoms relaxed, in the same magnetic order, the pressure changes by +2.50 and −2.13 GPa, which is a bulk modulus of 116 GPa. Each 1% of volume changes a by 0.31% and c by 0.39%.", "The r²SCAN+U gap changes by −59 meV when squeezed and by +62 meV when stretched, so dE/d ln V is 3.01 eV and dE/dP is −26.0 meV per GPa.", "The least direct gap changes by −49 meV when squeezed and by +52 meV when stretched, so its dE/d ln V is 2.50 eV and its dE/dP is −21.6 meV per GPa.", "The integral of the spin density's size, which is 0.19 μB per atom, changes by −1.04% when squeezed and by +1.04% when stretched, so d ln m/d ln V is 0.52.", "The remaining notes are on the crystal's structure and ground state.", "The lowest calculated mixture of competing phases rests on the fitted energy of V, with which that metal's compounds are usually off by 0.1 eV for each of its atoms, and seldom by over 0.3. Alloys and other metal-rich compounds of V are left out in r²SCAN+U, and one of them might lower the mixture."]}, "run_times": {"this_property": ["r²SCAN+U relaxation in a fixed cell, 8 runs (24 atoms, 128 k-points, spin-polarised): from 24 s (3 steps) to 3.4 min (5 steps) on 16 vCPUs (AMD EPYC), summing to 6.8 min.", "r²SCAN+U single point with band energies, 3 runs (24 atoms, 128 k-points, bands at 53 k-points, spin-polarised): 21 to 25 s each on 16 vCPUs (AMD EPYC), summing to 68 s.", "Together these used 2.1 vCPU-hours."]}}